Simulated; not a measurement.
{"formula": "FeAsTe", "space_group": "P2_1/c", "property": "large polarons", "method": {"name": "r²SCAN, by Fröhlich's model and Feynman's solution of it, from the band masses, the Born charges and the vibrations at Γ", "program": "dft", "known_error": "In our tests on six simple semiconductors and halides, the electrons' coupling lay within 20% of the value that follows from measurements in five (listed by Devreese, arXiv:cond-mat/0004497) and was half of it in CuCl (whose measured phonon we took from memory), and holes, edges of d or f bands and compounds of Pb, Bi or Po weren't tested."}, "notes": ["Spin–orbit coupling is left out. Where the edge is made of the p, d or f levels of As or Te, it can change a mass severalfold, and the other values change with the mass.", "Masses are in electron masses, at the polar phonons' energy from each band edge, and α is the Fröhlich coupling. The model leaves out short-range forces, which can trap a carrier whatever its α.", "Here k is in the reciprocal vectors of the cell that is given."], "caution": "Some of these results are doubtful; see the notes after them.", "values": {"electron_frohlich_coupling": null, "electron_polaron_binding_meV": null, "electron_polaron_mass_m_e": null, "hole_frohlich_coupling": 0.297, "hole_polaron_binding_meV": 12, "hole_polaron_mass_m_e": 1.3, "mean_longitudinal_polar_phonon_meV": 39}, "structure": {"cell": {"a": 6.201, "b": 6.102, "c": 6.226, "beta": 114.13}, "sites": [["Fe", "4e", 0.2146, 0.0094, 0.2078], ["As", "4e", 0.1431, 0.1478, 0.8376], ["Te", "4e", 0.3464, 0.6284, 0.1342]], "relaxed_in": "r²SCAN", "starting_structure": "a calculated one from the Materials Project"}, "ground_state": {"method": "r²SCAN", "program": "dft", "energy_above_hull_meV_per_atom": 0, "magnetic_order": "none"}, "notes_on_the_results": {"notes": ["ε∞ is 21.35 and ε₀ is 30.7, and 1/ε∞ − 1/ε₀, as a mean over directions, is 0.0143. The longitudinal polar modes that screen most lie between 27 and 44 meV.", "Electrons, at the zone-boundary point k = (0.5, 0, 0): the conductivity mass is 1.9, and α uses ⟨√m⟩² = 2.3. Summed over the polar modes, α is 0.41, and with a mean phonon of 39 meV the length √(ħ/2mω) is 6.5 Å. The polaron is bound by 16.1 meV, and its mass is 2.1. With the band's anisotropy, the coupling is taken to add to the polaron's mass as α = 0.47 would in a round band. By direction and band, the masses run from about 1.0 to 6.4 or more, so one mass stands for them only roughly. None of these numbers for the electrons counts as a value, since in r²SCAN another valley, or a flat stretch of the band, lies within 0.05 eV of their edge, and the model leaves that out.", "Holes, at the zone-boundary point k = (0.5, 0, 0): the conductivity mass is 1.2, and α uses ⟨√m⟩² = 1.2. Summed over the polar modes, α is 0.30, and with a mean phonon of 39 meV the length √(ħ/2mω) is 8.9 Å. The polaron is bound by 11.7 meV, and its mass is 1.3. Another valley, 0.05 eV further from the gap, is left out.", "With so narrow a calculated gap, ε∞ and a light band's mass can be far off, and the polarons' values with them.", "The remaining notes are on the crystal's structure and ground state.", "Without spin–orbit coupling, a narrow gap in r²SCAN of a compound of Sb, Te, Hg or Tl can be too wide as well as too narrow."]}, "run_times": {"this_property": ["r²SCAN DFPT Γ-point phonons, permittivity and Born charges with their ground state (12 atoms, 5×5×5 k-mesh, 10×10×10 k-mesh for the field's response in a reduced basis): 12 min on 16 vCPUs (AMD EPYC).", "r²SCAN single point with band energies (12 atoms, 5×5×5 k-mesh, bands at 105 k-points): 8 s on 16 vCPUs (AMD EPYC).", "r²SCAN single point with band energies, 5 runs (12 atoms, 5×5×5 k-mesh): from 16 s (bands at 15 k-points) to 20 s (bands at 42 k-points) on 4 vCPUs (AMD EPYC), summing to 89 s.", "Together these used 3.3 vCPU-hours."]}}